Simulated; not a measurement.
{"film": "amorphous Ga–Zn oxide (Ga:Zn = 1:2)", "defect": "an oxygen vacancy", "method": "Plane-wave PAW DFT in VASP 6.6.1, with the potentials In_d, Ga_d_GW, Zn, O and H, at 450 eV, in a periodic amorphous cell of about 72 metal atoms, made self-consistent at the one k-point (¼, ¼, ¼). Each run begins with a rough one in PBEsol, which in a charged cell gives a BRMIX warning, as it starts from neutral atoms. Every run is a single point at a structure that r²SCAN relaxed in our DFT code, in a cell that a learned potential had quenched. A defect's structure is a minimum from a search about one site. It needn't be the lowest there, nor its charge the stable one. The cell has one defect for about 100 O, and a uniform background cancels any charge. Its O are matched to the perfect film's by the least movement, which also names any vacant site, and a distance from the defect is from the nearest of that site and its H. r²SCAN and LAK are meta-GGAs, and HSE06 is a screened hybrid. A shift is a core electron's binding energy, as XPS sees it, less its element's mean in the perfect cell. An initial-state shift has no hole, and is that of the depth of r²SCAN's 1s level, for the metals too. A shift with the hole comes from the cost in total energy of taking an electron from one atom's O 1s, In 3d, Ga 2p or Zn 2p shell and out of the cell, while the valence electrons relax, without spin, and the atoms and the other core electrons are held. That cost less the 1s level's depth is set against its mean over eight O, or two atoms of that metal, drawn at random from the perfect cell, and the difference is added to the initial-state shift. A defect's cell is aligned with the perfect one on the levels of the half of the atoms that lie furthest from the defect. The atoms described are any hydroxyl's O, the nearest metal to any H on metal and, where electrons are trapped, the nearby metal or pair of metals whose spheres gain most s electrons in r²SCAN. Beside an H, those must also match the metals that hold the electrons in our DFT code. If that leaves no O or no metal, the most changed one is added, which is that within 4 Å whose 1s level the defect moves most, up or down. In, Ga and Zn count as bonded to O within 2.65, 2.35 and 2.5 Å, and to H within 2.45, 2.2 and 2.25, and H to O within 1.3.", "film's_making": "The film is modelled by 7 cubic, periodic and stoichiometric cells of 156 atoms, with no surface and no hydrogen of their own. A learned potential cooled each from a melt, at 30 K/ps from 1,900 to 700 K, at no pressure. Most compositions were cooled more slowly, but those like this one then tend to crystallise. 1 more of this film's cells was dropped for beginning to crystallise. r²SCAN relaxed the cells to zero pressure, though a cube keeps a shear stress of about 1 GPa, and aged them: it put a vacancy (neutral, and +2) or a proton at each O, or a hydride beside each metal atom, relaxed, undid that and relaxed again, and kept any form that was over 0.04 eV lower with no O–O or metal–metal bond. A wider search can still find lower ones. A sputtered or ALD film isn't made so, and its structure may differ.", "known_errors": "An initial-state shift can have the wrong sign beside a defect: in our first 450 or so defects, r²SCAN's hole added 0.4 to 1.0 eV at a hydroxyl, and took 0.3 to 1.0 eV from a metal with trapped electrons, 0.2 ± 0.1 from a hydride's metal and 0.1 ± 0.2 from an O beside a vacancy. Beside a charged defect that was alone, with no free carriers, the shifts would be roughly 0.2 eV higher for each positive charge and lower for each negative one, which can be 100% of them, and that isn't added. The few drawn atoms leave the zero of the shifts with a hole unsure by about 0.04 eV, or 8% of a shift of 0.5 eV. In five defects' cells, a cutoff of 600 eV or four k-points moved r²SCAN's shifts by at most 0.01 eV, or 2% of their mean size. Between gases, such shifts were within about 5% of those of PySCF with all electrons, though each metal had only two or three gases. No larger cell was tried, and no second code has repeated a film.", "lab_check": "Against hydroxyls' measured O 1s shifts in eight crystalline hydroxides and oxyhydroxides, r²SCAN's were 14% (0.16 eV) off on average, mostly too small, which passes our bar of 25%. LAK's and HSE06's were 12% off. In amorphous InGaZnO₄, ZnGa₂O₄ and ZnAl₂O₄, seven separations of O 1s from a metal's line, less the same in that metal's own oxide, were 92% (0.23 eV) off in r²SCAN, which misses that bar, though the sources themselves scatter by 0.1 to 0.3 eV. The shifts of metal–metal bonds in GaSe and InSe had the right sign and were 33% too small, but are too few for a test. No shift at a vacancy or a hydride was checked.", "series": "XPS shifts: oxygen vacancies in amorphous Ga–Zn oxide (Ga:Zn = 1:2)", "cell": {"name": "cell 7, site 107", "atoms_with_no_defect": "Ga24 Zn48 O84", "side_Å": 12.62, "film's_density_g/cm³": 5.14}, "charge": "0", "metals_about_the_vacant_site_in_the_perfect_film": "GaZn3", "atoms_within_4_Å_of_the_defect_or_described_below,_by_their_numbers_in_this_cell,_xyz_in_Å": "the vacant site: 0.00 0.00 0.00; Zn 57: 1.06 -0.58 0.69; Ga 7: -1.28 -0.48 1.02; Zn 58: 0.68 2.13 -1.01; O 129: 2.52 -0.77 -0.44; O 126: -1.29 1.19 2.03; Zn 36: 1.64 -0.51 -2.11; O 149: -2.75 -0.31 -0.15; Zn 42: 0.67 1.61 2.25; O 137: 1.64 2.30 0.58; O 132: 0.68 1.09 -2.58; O 124: 1.69 -0.12 2.52; O 81: 0.25 -1.80 -2.74; O 92: -1.14 2.94 -0.95; O 90: -1.79 -2.02 1.96; Zn 62: -1.86 2.80 0.96; O 102: 0.36 -3.64 -0.32; Zn 55: -0.59 -3.44 1.39; Ga 6: -0.45 -3.26 -1.94; Zn 29: -2.78 2.04 -1.82; Zn 48: -0.83 0.73 -3.76; Zn 32: -3.27 -2.14 -0.68", "about_this_form": ["The perfect film here is a lower form of the cell, to which the search for this defect led, though the drawn atoms are the first form's."], "atoms": [{"line": "O 1s of atom 129", "is": "the most changed O within 4 Å", "neighbours_(and_how_many_O_each_metal_has)": "Zn at 1.86 Å (2 O), Zn at 1.90 Å (4 O), Zn at 2.05 Å (4 O), Zn at 2.10 Å (4 O)", "from_the_defect_Å": 2.67, "in_the_perfect_film": "Zn at 1.90 Å (4 O), Zn at 1.93 Å (4 O), Zn at 1.98 Å (4 O), Zn at 2.08 Å (4 O)", "moved_from_there_Å": 0.17, "initial-state_shift_in_r²SCAN_eV": -0.04, "of_which_the_change_from_the_perfect_film_eV": 0.5, "shift_with_the_hole_eV": {"r²SCAN": -0.17, "LAK": -0.18, "HSE06": -0.21}}, {"line": "Zn 2p of atom 57", "is": "a metal with a share of the trapped electrons", "neighbours": "O at 1.86 and 1.99 Å; nearest metal Ga at 2.37 Å", "from_the_defect_Å": 1.39, "in_the_perfect_film": "O at 1.88, 1.90, 1.98 and 2.03 Å; nearest metal Zn at 2.77 Å", "moved_from_there_Å": 1.16, "s_electrons_gained_in_r²SCAN": 0.13, "initial-state_shift_in_r²SCAN_eV": 0.98, "of_which_the_change_from_the_perfect_film_eV": 1.32, "shift_with_the_hole_eV": {"r²SCAN": 0.18, "LAK": 0.12, "HSE06": 0.1}}, {"line": "Ga 2p of atom 7", "is": "a metal with a share of the trapped electrons", "neighbours": "O at 1.88, 1.88 and 1.96 Å; nearest metal Zn at 2.37 Å", "from_the_defect_Å": 1.71, "in_the_perfect_film": "O at 1.81, 1.83, 1.85 and 1.90 Å; nearest metal Ga at 3.13 Å", "moved_from_there_Å": 0.18, "s_electrons_gained_in_r²SCAN": 0.1, "initial-state_shift_in_r²SCAN_eV": -0.1, "of_which_the_change_from_the_perfect_film_eV": 0.09, "shift_with_the_hole_eV": {"r²SCAN": -0.56, "LAK": -0.6, "HSE06": -0.62}}], "other_atoms_within_4_Å": {"columns": "the atom (and its neighbours), its distance from the defect in Å, its initial-state shift in r²SCAN, and the change in that from the perfect film, in eV", "rows": ["Zn 58 (4 O) 2.46 0.46 0.66", "O 126 (GaZn3) 2.68 0.34 -0.23", "Zn 36 (4 O) 2.72 0.38 0.49", "O 149 (Ga2Zn) 2.77 0.01 0.00", "Zn 42 (4 O) 2.84 -0.14 -0.25", "O 137 (GaZn2) 2.88 0.01 0.42", "O 132 (Zn4) 2.89 0.07 0.45", "O 124 (Zn4) 3.04 -0.26 -0.37", "O 81 (Ga2Zn) 3.29 0.21 -0.09", "O 92 (GaZn3) 3.29 0.45 -0.04", "O 90 (GaZn2) 3.34 -0.44 -0.30", "Zn 62 (4 O) 3.49 0.11 -0.15", "O 102 (GaZn2) 3.68 0.03 0.00", "Zn 55 (4 O) 3.76 -0.15 -0.03", "Ga 6 (4 O) 3.82 0.00 0.01", "Zn 29 (4 O) 3.89 0.47 -0.07", "Zn 48 (4 O) 3.92 0.20 0.11", "Zn 32 (4 O) 3.96 -0.15 -0.06"]}, "initial-state_shifts_in_r²SCAN_of_the_cell's_83_O": {"mean_change_from_the_perfect_film_of_the_10_within_4_Å_eV": 0.03, "greatest_eV": {"here": 0.75, "at_the_same_sites_in_the_perfect_film": 0.78}, "number_over_+0.8_eV": {"here": 0, "at_the_same_sites_in_the_perfect_film": 0}}, "mean_seconds_for_one_hole_on_16_vCPUs,_with_the_last_two_starting_from_r²SCAN's_orbitals": {"the start in PBEsol": 216, "r²SCAN": 263, "LAK": 274, "HSE06": 2149}, "run_times": ["r²SCAN ground state, with core levels and field gradients, in VASP, 2 runs (155 to 156 atoms): 368 to 477 s each on 16 vCPUs (AMD EPYC, Intel Xeon).", "single points with a core hole in r²SCAN, then LAK, then HSE06, in VASP, 3 runs (155 atoms): 1,672 to 4,490 s each on 16 vCPUs (AMD EPYC).", "LAK ground state, with core levels and field gradients, in VASP (155 atoms): 497 s on 16 vCPUs (Intel Xeon).", "HSE06 ground state, with core levels and field gradients, in VASP (155 atoms): 2,030 s on 16 vCPUs (Intel Xeon)."]}